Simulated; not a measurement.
{"formula": "Zr2AgGa2", "space_group": "C2/m", "property": "optical response and colour of a metal", "method": {"name": "r²SCAN", "program": "dft", "known_error": "In our tests on 21 metals, its reflectance near 633 nm missed the measured one by 4 percentage points in the median, but by 19 to 28 in copper, TiN and AuAl₂, and in an earlier test by 38 in VN."}, "notes": ["The spectrum is that of independent particles, without local fields or spin–orbit coupling. The free electrons' damping isn't calculated, but taken as 0.1 eV. The transitions between bands are smeared by 0.1 eV, and their lifetimes, which would smooth peaks and dips, are left out.", "A reflectance is a flat surface's at normal incidence, and the colour is that of its mirror reflection in daylight. They and ε are means over polarisations. The film is free-standing and has that mean ε, and the sunlight is AM1.5G. The sphere is far smaller than the wavelength, and a value for a range is a mean over photon energy.", "r²SCAN puts the filled d bands of Ag too high, so any transitions from them begin too low, in a true metal by some tenths of an eV.", "The lowest plasmon is taken as the first energy at which ε₁ rises through zero with an ε₂ under 2, or under 5 if that zero is sharp. The strongest peak of energy loss can lie far higher. Over 8 eV ε₁ often grazes zero, so the plasmon can be many eV wide, and another zero could have counted. Its energy hasn't been tested against measurement."], "values": {"unscreened_plasma_energy_of_free_electrons_eV": 2.97, "least_unscreened_plasma_energy_over_polarisations_eV": 2.7, "polarisation_of_plasmon_and_onset": "in the direction in which the crystal conducts best", "lowest_plasmon_eV": 14.65, "interband_onset_eV": null, "reflectance_percent": {"450 nm": 43, "550 nm": 46, "633 nm": 49, "650 nm": 50}, "permittivity_at_633_nm": {"ε1": 0.36, "ε2": 16}, "interband_ε2": {"0.5 eV": 53, "0.75 eV": 45, "1 eV": 37, "1.25 eV": 29, "1.5 eV": 23, "2 eV": 15, "3 eV": 12, "5 eV": 10}, "colour_CIELAB": {"L*": 74, "a*": 1, "b*": 3, "C*": 4}, "sunlight_absorbed_by_an_opaque_piece_percent": 46, "daylight_through_a_10_nm_film_percent": 31, "width_of_hyperbolic_range_eV": 0.0, "absorption_of_a_small_sphere_in_water_um2_per_um3": {"400 to 700 nm": 17, "700 to 1350 nm": 5.6}, "mean_interband_ε2_from_800_to_2500_nm": 37}, "structure": {"cell": {"a": 10.451, "b": 4.134, "c": 9.774, "beta": 117.29}, "sites": [["Zr", "4i", 0.0081, 0, 0.1854], ["Zr", "4i", 0.1837, 0, 0.5948], ["Ag", "4i", 0.2828, 0, 0.1458], ["Ga", "4i", 0.3689, 0, 0.9281], ["Ga", "4i", 0.4693, 0, 0.6122]], "relaxed_in": "r²SCAN", "starting_structure": "a calculated one from the Alexandria database"}, "ground_state": {"method": "r²SCAN", "program": "dft", "energy_above_hull_meV_per_atom": 96, "magnetic_order": "none"}, "notes_on_the_results": {"notes": ["The free electrons' plasma energy is 2.97 eV (3.4 at 25° from c, 2.8 at 52° from a and 2.7 along b). The plasmon is given for light polarised in the direction in which the crystal conducts best. That polarisation's ε₁ first rises through zero at 1.79 eV, but with an ε₂ of 14 that is too damped to count as a plasmon. The lowest zero that is sharp, or has little loss, is the plasmon at 14.65 eV.", "For light polarised in the direction in which the crystal conducts best, the ε₂ of the transitions between bands is already over 1 at 0.3 eV, the lowest energy that is looked at, so no onset is given. A clear window, in which it stays under 1 just above the plasmon, is looked for only where the plasmon lies under 5 eV.", "At 633 nm, by axis, ε is −1.8 + 14i at 43° from c, 0.24 + 16i along b and 2.6 + 16i at 16° from a. Depending on the polarisation, the reflectance runs from 47 to 51%, a contrast of 4 points.", "The absorption of a small sphere of it in water has no strong, clear peak between 0.5 and 5 eV, but rises to 43 μm² per μm³ by 5 eV. The sphere's plasmon needs ε₁ near −3.5 and a small ε₂.", "From 0.37 eV to 1.63 eV, ε₁ is negative for one polarisation and positive for another, and that is the widest of several such stretches. But to count as hyperbolic it has to be larger in size than ε₂ in both, and no such range is 0.05 eV wide. Within that stretch it comes nearest at 1.16 eV, where ε is −19 + 30i at 6° from c and 9.8 + 30i along b."]}, "run_times": {"this_property": ["r²SCAN single point with independent-particle optics (10 atoms, 384 k-points, 192-point k-mesh for the optics, 145 bands, k·p interpolation between the k-points): 99 s on 16 vCPUs (Intel Xeon)."]}}